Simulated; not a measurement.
{"formula": "Y5Se5S2", "space_group": "C2/m", "property": "plasma frequency and Fermi velocity", "method": {"name": "r²SCAN+rVV10", "program": "The DFT code and BoltzTraP2 26.3.1", "known_error": "In our tests on 28 metals, its plasma frequencies missed the measured ones by 13% in the median and were mostly too high, most of all in the magnets Fe and FeSn, at 1.7 and 2.6 times the measured."}, "notes": ["BoltzTraP2 interpolated the bands from 208 irreducible k-points. The sums over the Fermi surface are at 300 K, without spin–orbit coupling. The plasma frequency is Drude's, unscreened. All electrons are taken to have one mean free path λ, which isn't calculated. Correlations that make electrons heavier are left out."], "structure": {"cell": {"a": 13.186, "b": 3.935, "c": 11.872, "beta": 105.42}, "sites": [["Y", "2a", 0, 0, 0], ["Y", "4i", 0.1103, 0, 0.4145], ["Y", "4i", 0.3098, 0, 0.1919], ["Se", "2d", 0, 0.5, 0.5], ["Se", "4i", 0.2561, 0, 0.6476], ["Se", "4i", 0.3389, 0, 0.9478], ["S", "4i", 0.0402, 0, 0.7882]], "relaxed_in": "r²SCAN+rVV10", "starting_structure": "a calculated one from the Alexandria database"}, "values": {"plasma_frequency_eV": 2.05, "rms_fermi_velocity_1e5_m_per_s": 5.61, "resistivity_times_mean_free_path_1e-16_ohm_m2": 66.9, "lowest_plasma_frequency_eV": 1.01, "highest_plasma_frequency_eV": 3.03, "resistivity_times_mean_free_path_along_best_axis_1e-16_ohm_m2": 31.5, "resistivity_times_mean_free_path_along_worst_axis_1e-16_ohm_m2": 251}, "ground_state": {"method": "r²SCAN+rVV10", "program": "dft", "energy_above_hull_meV_per_atom": 0, "magnetic_order": "none"}, "notes_on_the_results": {"notes": ["The plasma frequency is 3.03 eV along b, 1.58 at 11° from a and 1.01 at 11° from the normal to the ab plane, with a root mean square of 2.05. On their own k-mesh, these sums have 0.13 states per eV and atom at the Fermi level.", "The resistivity times λ is 31.5 × 10⁻¹⁶ Ω m² along b, 109 at 8° from a and 251 at 8° from the normal to the ab plane, with a harmonic mean of 66.9."]}, "run_times": {"this_property": ["r²SCAN+rVV10 single point with band energies, 3 runs (12 atoms, 160 k-points): from 15 s (bands at 82 k-points) to 22 s (bands at 320 k-points) on 16 vCPUs (AMD EPYC), summing to 58 s.", "BoltzTraP2, band interpolation and Boltzmann transport, 2 runs (12 atoms, 3 bands): 2 s (82 irreducible k-points) and 3 s (208 irreducible k-points) on 4 vCPUs (AMD EPYC).", "Together these used 16 vCPU-minutes."]}}